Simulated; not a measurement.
{"formula": "Sc2HfAl9", "space_group": "P4/mmm", "property": "plasma frequency and Fermi velocity", "method": {"name": "r²SCAN", "program": "The DFT code and BoltzTraP2 26.3.1", "known_error": "In our tests on 28 metals, its plasma frequencies missed the measured ones by 13% in the median and were mostly too high, most of all in the magnets Fe and FeSn, at 1.7 and 2.6 times the measured."}, "notes": ["BoltzTraP2 interpolated the bands from 270 irreducible k-points. The sums over the Fermi surface are at 300 K, without spin–orbit coupling. The plasma frequency is Drude's, unscreened. All electrons are taken to have one mean free path λ, which isn't calculated. Correlations that make electrons heavier are left out."], "structure": {"cell": {"a": 4.08, "c": 12.206}, "sites": [["Sc", "2g", 0, 0, 0.3325], ["Hf", "1a", 0, 0, 0], ["Al", "1c", 0.5, 0.5, 0], ["Al", "2e", 0, 0.5, 0.5], ["Al", "2h", 0.5, 0.5, 0.3329], ["Al", "4i", 0, 0.5, 0.1666]], "relaxed_in": "r²SCAN", "starting_structure": "a calculated one from the Alexandria database"}, "values": {"plasma_frequency_eV": 5.34, "rms_fermi_velocity_1e5_m_per_s": 7.79, "resistivity_times_mean_free_path_1e-16_ohm_m2": 15.6, "lowest_plasma_frequency_eV": 5.28, "highest_plasma_frequency_eV": 5.37, "resistivity_times_mean_free_path_along_best_axis_1e-16_ohm_m2": 14.9, "resistivity_times_mean_free_path_along_worst_axis_1e-16_ohm_m2": 17.0}, "ground_state": {"method": "r²SCAN", "program": "dft", "energy_above_hull_meV_per_atom": 4, "magnetic_order": "none"}, "notes_on_the_results": {"notes": ["The plasma frequency is 5.37 eV in the ab plane and 5.28 along c, with a root mean square of 5.34. On their own k-mesh, these sums have 0.30 states per eV and atom at the Fermi level.", "The resistivity times λ is 14.9 × 10⁻¹⁶ Ω m² in the ab plane and 17.0 along c, with a harmonic mean of 15.6."]}, "run_times": {"this_property": ["r²SCAN single point with band energies (12 atoms, 256 k-points, bands at 50 k-points): 13 s on 4 vCPUs (AMD EPYC).", "r²SCAN single point with band energies, 4 runs (12 atoms, 256 k-points): from 5 s (bands at 112 k-points) to 14 s (bands at 320 k-points) on 16 vCPUs (AMD EPYC), summing to 38 s.", "BoltzTraP2, band interpolation and Boltzmann transport, 3 runs (12 atoms, 7 bands): from 10 s (270 irreducible k-points) to 12 s (112 irreducible k-points) on 4 vCPUs (AMD EPYC), summing to 33 s.", "Together these used 13 vCPU-minutes."]}}